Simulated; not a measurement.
{"formula": "Mg2Pd7Sb2", "space_group": "Imm2", "property": "Mössbauer parameters", "of": {"nucleus": "121Sb"}, "method": {"name": "r²SCAN", "program": "dft", "known_error": "In our tests its isomer shifts missed 16 measured ones by 0.5 mm/s on average, and its quadrupole couplings missed 83 measured ones of various elements, three of them Sb's, by 10% in the median."}, "notes": ["The parameters are for atoms at rest. Velocities are for the γ ray of 37.13 keV. The coupling is eQVzz, for the ground level's tabulated quadrupole moment Q of −543 mb (Stone, IAEA, INDC(NDS)-0833, 2021).", "The isomer shift is against InSb, from the density at the nucleus by a straight line that is fitted to the measured shifts of 16 sites. In our tests that line put InSb itself at +0.47 mm/s, and not at zero. How well it ranks similar crystals hasn't been tested.", "Spin–orbit coupling is left out, which can move the gradients at and beside Sb. In our tests it moved some heavy elements' by next to nothing, and Bi's in Bi₂Se₃ by over half."], "values": {"sites": {"Sb": {"isomer_shift_mm_per_s": 1.89, "quadrupole_coupling_mm_per_s": -2.0, "Vzz_1e21_V_per_m2": 4.57, "asymmetry": 0.72, "Vzz_axis": "towards a neighbouring Pd"}}}, "structure": {"cell": {"a": 4.204, "b": 12.337, "c": 7.112}, "sites": [["Mg", "2a", 0, 0, 0], ["Mg", "2b", 0, 0.5, 0.1807], ["Pd", "2a", 0, 0, 0.3901], ["Pd", "4d", 0, 0.1397, 0.7106], ["Pd", "4d", 0, 0.3413, 0.9304], ["Pd", "4d", 0, 0.3556, 0.4969], ["Sb", "4d", 0, 0.2048, 0.2232]], "relaxed_in": "r²SCAN", "starting_structure": "a calculated one from the Alexandria database"}, "ground_state": {"method": "r²SCAN", "program": "dft", "energy_above_hull_meV_per_atom": 84, "magnetic_order": "none"}, "notes_on_the_results": {"notes": ["By Löwdin's projections, Sb's valence shell holds 1.57 s and 3.52 p electrons, of which the p orbital along the axis of Vzz holds 1.17 electrons, and the two across it 1.18 each on average. These counts move charge from anions to cations, so they compare only between sites with like neighbours, and to about 0.03 electron. In our tests an imbalance of under 0.2 electron followed the gradient poorly. In a few test crystals an s electron was worth about −19 mm/s of shift, and a p electron +1."]}, "run_times": {"this_property": ["r²SCAN single point with electric field gradients (11 atoms, 1,080 k-points): 43 s on 16 vCPUs (Intel Xeon).", "r²SCAN single point with electric field gradients (11 atoms, 480 k-points): 54 s on 4 vCPUs (Intel Xeon).", "r²SCAN single point (11 atoms, 480 k-points): 71 s on 4 vCPUs (Intel Xeon).", "Together these used 20 vCPU-minutes."]}}